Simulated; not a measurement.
{"formula": "MnB4", "space_group": "Pnnm", "property": "vacancy", "of": {"defect": "Mn vacancy", "charge": 0}, "method": {"name": "r²SCAN supercell, relaxed in a fixed cell", "program": "dft", "known_error": "In 25 pure metals the vacancy's energy was 0.3 eV from the measured one on average and up to 1.1 eV off; no alloy or metallic compound was checked, and of magnetic compounds only two oxides, whose O vacancies were 0.3 and 0.9 eV too high."}, "notes": ["The remaining notes are on the crystal's structure and ground state.", "r²SCAN can give a metal moments that are too large, or that the real one lacks, and can choose the wrong order."], "values": {"formation_energy_with_its_atom_put_in_its_element_eV": null, "element_as": null, "change_of_net_moment_muB": null}, "structure": {"cell": {"a": 4.594, "b": 5.336, "c": 2.938}, "sites": [["Mn", "2a", 0, 0, 0], ["B", "4g", 0.1665, 0.3691, 0], ["B", "4g", 0.2345, 0.6835, 0]], "relaxed_in": "r²SCAN", "starting_structure": "a calculated one from the Materials Project"}, "ground_state": {"method": "r²SCAN", "program": "dft", "energy_above_hull_meV_per_atom": 0, "magnetic_order": "antiferromagnetic"}, "notes_on_the_results": {"notes": ["Its energy isn't settled. It changes the moments of atoms over 5.1 Å away by up to 0.3 μB, so the supercell has left the crystal's magnetic state. In a supercell of 80 atoms that repeats every 9.2 Å, the calculation gave 3.47 eV for the vacancy, against antiferromagnetic δ-Mn (space group Im-3m, lower in r²SCAN than its usual form). The cell's net moment changed by 3.25 μB. A lone vacancy's energy in this crystal may be very different, so nothing here counts as a value. A learned potential (PET-OMat) gave DFT its first guess."]}, "run_times": {"this_property": ["The learned potential PET-OMat, relaxations of a supercell with a vacancy (79 atoms, 1 defect position): 30 s on 16 vCPUs (Intel Xeon).", "r²SCAN relaxation in a fixed cell, with its SCF unconverged (79 atoms, 3×3×3 k-mesh, spin-polarised): 3.8 min on 16 vCPUs (AMD EPYC).", "r²SCAN relaxation in a fixed cell (79 atoms, 3×3×3 k-mesh, spin-polarised, 5 steps): 5.7 min on 32 vCPUs (AMD EPYC).", "r²SCAN relaxation in a fixed cell (80 atoms, 3×3×3 k-mesh, spin-polarised, 4 steps): 3.5 min on 16 vCPUs (Intel Xeon).", "r²SCAN single point, 3 runs (spin-polarised): from 32 s (10 atoms, 2,048 k-points) to 11 min (79 atoms, 256 k-points) on 16 vCPUs (AMD EPYC), summing to 13 min.", "r²SCAN single point (10 atoms, 216 k-points, spin-polarised): 11 s on 4 vCPUs (AMD EPYC).", "Together these used 8.6 vCPU-hours.", "Its runs, timed or not, include those on the perfect crystal, but not any shared ones behind its element's energy."]}}